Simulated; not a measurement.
{"formula": "TlSr2ScO5", "space_group": "Ima2", "property": "electric field gradients and quadrupole couplings", "method": {"name": "r²SCAN", "program": "dft", "known_error": "In our tests on 74 crystals, 83 quadrupole couplings of various elements lay typically 10% from the measured ones, and within 25% four times in five, though small ones can be far off."}, "notes": ["The gradients are for atoms at rest. Vzz is the tensor's principal value of largest size. A coupling is the size of eQVzz/h, for the isotope's tabulated quadrupole moment Q (Stone, IAEA, INDC(NDS)-0833, 2021). A site's number counts its element's sites in the structure's order.", "Spin–orbit coupling is left out, which can move the gradients at and beside Tl. In our tests it moved some heavy elements' by next to nothing, and Bi's in Bi₂Se₃ by over half.", "We haven't compared a gradient at Tl with measurement, so the known error doesn't cover it.", "The remaining notes are on the crystal's structure and ground state.", "The gap in r²SCAN is typically 20 to 30% too narrow, by our tests."], "caution": "Some of these results are doubtful; see the notes after them.", "structure": {"cell": {"a": 16.389, "b": 5.889, "c": 5.741}, "sites": [["Tl", "4b", 0.25, 0.0455, 0], ["Sr", "8c", 0.1045, 0.5157, 0.0292], ["Sc", "4a", 0, 0, 0.0363], ["O", "4b", 0.25, 0.0906, 0.6088], ["O", "8c", 0.0107, 0.2468, 0.7853], ["O", "8c", 0.1306, 0.5618, 0.5634]], "relaxed_in": "r²SCAN", "starting_structure": "a guess, made by putting other elements into another crystal's structure, and relaxing or resizing it with learned potentials"}, "values": {"sites": {"Tl": {"Vzz_1e21_V_per_m2": -31.8, "asymmetry": 0.21}, "Sr": {"Vzz_1e21_V_per_m2": -3.84, "asymmetry": 0.97, "isotope": "87Sr", "quadrupole_coupling_size_MHz": 28.3, "highest_NQR_line_MHz": 4.34}, "Sc": {"Vzz_1e21_V_per_m2": 6.34, "asymmetry": 0.21, "Vzz_axis": "towards a neighbouring O", "isotope": "45Sc", "quadrupole_coupling_size_MHz": 33.7, "highest_NQR_line_MHz": 7.19}, "O1": {"Vzz_1e21_V_per_m2": -8.1, "asymmetry": 0.78, "isotope": "17O", "quadrupole_coupling_size_MHz": 5.01, "highest_NQR_line_MHz": 1.38}, "O2": {"Vzz_1e21_V_per_m2": -1.86, "asymmetry": 0.53, "isotope": "17O", "quadrupole_coupling_size_MHz": 1.15, "highest_NQR_line_MHz": 0.328}, "O3": {"Vzz_1e21_V_per_m2": 11.7, "asymmetry": 0.1, "isotope": "17O", "quadrupole_coupling_size_MHz": 7.24, "highest_NQR_line_MHz": 2.17}}}, "ground_state": {"method": "r²SCAN", "program": "dft", "energy_above_hull_meV_per_atom": 0, "magnetic_order": "none"}, "notes_on_the_results": {"notes": ["Where the asymmetry is near 1, Vzz's sign and axis say little."]}, "run_times": {"this_property": ["r²SCAN single point with electric field gradients (18 atoms, 147 k-points): 18 s on 4 vCPUs (AMD EPYC)."]}}